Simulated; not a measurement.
{"formula": "K3AlF6", "space_group": "Fm-3m", "property": "refractive index and optical absorption", "method": {"name": "r²SCAN by independent particles, moved to HSE06's gap, without excitons, local fields, phonons or spin–orbit coupling", "program": "dft", "known_error": "In our tests on 54 crystals with direct gaps over 1.2 eV, it missed the refractive index measured below the gap by 3% on average, while Abbe numbers were about a quarter too high, and absorption near the edge was often only half the measured."}, "notes": ["The onsets rest on HSE06's gap, which is too narrow in such halides, and leave out excitons, which lower a real edge and so take back part of that error. In our tests on five, that gap lay from 1.5 eV under the measured edge of absorption to 0.3 above it.", "The remaining notes are on the crystal's structure and ground state.", "A real form can lie above another if it is made at high pressure or temperature. DFT can also misrank two forms, as r²SCAN puts rutile above anatase, and hcp Co above bcc.", "The gap of a halide in r²SCAN is typically 25 to 35% too narrow, by our tests."], "caution": "The crystal's structure or ground state is in some doubt; see the notes after the results.", "values": {"refractive_index_at_long_wavelengths": 1.38, "electronic_permittivity": 1.9, "refractive_index_at_589_nm": 1.38, "abbe_number": 120, "onset_of_direct_absorption_at_1_per_μm_eV": 9.21, "onset_above_band_gap_eV": 0.5, "onset_of_direct_absorption_at_10_per_μm_eV": 9.75, "direct_absorption_at_589_nm_per_μm": 0, "efficiency_of_an_ideal_solar_cell_0.5_μm_thick_by_direct_absorption_percent": 0.0}, "measured": ["Measured on K3AlF6 (I41/a): refractive index 1.377 (at 589 nm)."], "structure": {"cell": {"a": 8.546}, "sites": [["K", "4a", 0, 0, 0], ["K", "8c", 0.25, 0.25, 0.25], ["Al", "4b", 0.5, 0.5, 0.5], ["F", "24e", 0.2885, 0, 0]], "relaxed_in": "r²SCAN", "starting_structure": "a calculated one from the Materials Project"}, "ground_state": {"method": "r²SCAN", "program": "dft", "energy_above_hull_meV_per_atom": 18, "magnetic_order": "none"}, "notes_on_the_results": {"notes": ["Every transition is moved up by 1.29 eV, which makes the least direct gap 8.71 eV, as in HSE06. That is also its band gap.", "The transition across r²SCAN's least direct gap, at Γ, is forbidden or nearly so: its Kane energy 2|p|²/m is under 0.01 eV. The first transition at that point whose mean Kane energy is 1 eV or more lies 0.51 eV higher.", "Direct absorption that is under 1 per μm, but can still matter in a thick piece, begins at the least direct gap of 8.71 eV.", "Up to 16 eV, the mean ε₂, smoothed by 0.1 eV, has peaks of 2.6 at 12.9 eV, 0.87 at 14.1 eV, 0.76 at 14.7 eV and 0.66 at 15.8 eV.", "The remaining notes are on the crystal's structure and ground state.", "The crystal lies 18 meV per atom above another structure of this formula, one from the Materials Project in space group I4/m."]}, "run_times": {"this_property": ["HSE06 single point with band energies (10 atoms, 3×3×3 k-mesh, bands at 3 k-points): 11 s on 16 vCPUs (AMD EPYC).", "r²SCAN single point with independent-particle optics, 2 runs (10 atoms, 5×5×5 k-mesh): 4 s (1 k-point for the optics, 25 empty bands) and 31 s (38 empty bands, k·p interpolation between the k-points) on 4 vCPUs (AMD EPYC).", "Together these used 5.3 vCPU-minutes."]}}